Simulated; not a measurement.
{"material": "amorphous Sn₇₂In₂₃Ga₅ oxide", "nominal_atomic_percent": {"Ga": 1.75, "In": 8.04, "O": 65.03, "Sn": 25.17}, "how_its_cells_were_made": "The learned potential PET-MAD-S 1.6 cooled 6 melts of about 101 atoms (starting temperature 3300 to 3800 K) at 72 to 250 K/ps, with its pressure corrected to DFT's, to 45% of their starting temperature, and then to 300 K in a few ps. VASP, in r²SCAN+rVV10 without spin, then relaxed each glass's atoms and volume at 0 K. Springs kept the hot anions from pairing. So fast a quench leaves more disorder than a real glass has, and the composition may really crystallise or unmix.", "cell": "Number 1 of 6. One cell's values scatter about the glass's.", "atoms_in_the_cell": {"Ga": 2, "In": 8, "O": 65, "Sn": 25}, "structure": {"method": "A learned potential's quench, last relaxed in r²SCAN+rVV10 by our DFT code.", "cubic_cell_side_angstrom": 10.884, "positions_angstrom": {"Ga": [[0.1, 10.68, 9.56], [0.74, 2.04, 3.73]], "In": [[0.56, 7.72, 2.38], [3.04, 6.01, 4.8], [3.09, 2.3, 6.08], [6.73, 2.86, 0.75], [0.0, 7.27, 8.77], [1.39, 3.12, 9.75], [6.28, 0.3, 4.86], [2.23, 10.09, 7.26]], "O": [[6.78, 9.85, 8.36], [2.63, 2.91, 8.06], [9.35, 8.31, 7.35], [2.46, 1.26, 3.42], [10.12, 5.49, 7.93], [5.78, 2.25, 4.51], [3.29, 2.71, 10.62], [2.48, 0.44, 0.59], [10.06, 8.43, 3.84], [3.46, 8.32, 4.56], [5.16, 2.39, 7.12], [7.96, 4.75, 10.18], [1.74, 9.46, 2.48], [4.2, 5.55, 8.81], [8.05, 6.09, 2.79], [0.31, 0.07, 7.77], [3.49, 0.35, 8.64], [1.2, 8.08, 7.21], [7.36, 4.3, 7.74], [8.22, 1.46, 0.32], [6.11, 9.38, 5.86], [4.52, 9.44, 0.25], [10.67, 5.8, 1.98], [1.87, 6.43, 9.17], [4.73, 10.47, 3.44], [4.92, 6.11, 3.53], [8.76, 3.63, 1.69], [1.87, 5.53, 6.47], [1.88, 4.75, 0.37], [8.71, 1.72, 8.42], [4.5, 6.67, 6.22], [7.12, 9.86, 0.26], [1.95, 6.33, 3.18], [0.91, 2.75, 1.84], [7.29, 7.24, 5.4], [9.95, 7.12, 10.59], [7.44, 10.66, 3.13], [7.6, 6.98, 0.57], [7.91, 1.44, 5.93], [3.42, 3.71, 2.45], [9.09, 4.02, 5.48], [10.15, 1.15, 2.84], [0.7, 1.63, 5.51], [3.47, 0.26, 5.83], [5.33, 1.38, 1.54], [5.78, 0.87, 9.72], [1.16, 9.26, 9.91], [10.62, 3.05, 7.45], [3.69, 4.01, 5.1], [9.26, 9.94, 9.65], [10.22, 6.43, 5.3], [6.74, 7.15, 8.6], [0.8, 3.92, 4.21], [10.34, 3.83, 10.36], [9.89, 9.37, 1.54], [2.42, 7.48, 0.86], [5.74, 3.5, 9.88], [1.25, 9.75, 5.3], [3.72, 8.66, 8.2], [9.49, 10.36, 5.43], [6.09, 4.34, 2.0], [6.02, 8.3, 2.69], [5.14, 6.2, 0.2], [6.59, 4.64, 4.96], [0.19, 1.39, 10.4]], "Sn": [[7.37, 8.3, 7.15], [9.99, 2.22, 1.0], [3.06, 6.8, 7.62], [7.73, 0.39, 9.56], [8.37, 5.68, 4.67], [5.85, 10.22, 1.8], [5.1, 3.96, 3.69], [5.38, 7.87, 4.67], [4.91, 9.94, 9.2], [9.37, 10.25, 3.34], [9.09, 5.47, 0.85], [9.15, 3.86, 8.68], [6.84, 3.1, 6.2], [6.2, 5.37, 9.24], [0.06, 4.67, 6.12], [4.38, 2.24, 8.99], [2.8, 10.19, 4.1], [3.31, 1.88, 1.59], [10.61, 8.51, 5.77], [8.68, 8.61, 0.2], [1.44, 4.62, 2.35], [6.18, 6.43, 1.92], [2.46, 9.42, 0.57], [3.2, 6.03, 10.62], [9.94, 1.21, 6.6]]}}, "density": {"method": "The volume that VASP's r²SCAN+rVV10 gave after the learned potential's quench.", "known_error": "It was 4% from the measured density (root mean square) in 45 oxide glasses and dense films.", "g_per_cm3": 6.52}, "thermal_conductivity": {"method": "Calculated by the harmonic theory of Allen and Feldman, in r²SCAN+rVV10 without spin, by our plane-wave PAW DFT code. That relaxed the cell's atoms again at its volume, to 0.003 eV/Å, and found its force constants by perturbation theory, at 500 eV and Γ. They were interpolated to 4×4×4 wavevectors, with the long-ranged forces of the Born charges. A mode's diffusivity sums its couplings to the others by the heat flux, and we gave that sum's delta function a Gaussian's standard deviation of 1 meV, which is four spacings of the lower half of the modes. The modes have Bose–Einstein statistics, and the structure is frozen at every temperature. Anharmonicity, the long free paths of sound waves, any electrons' heat and a film's interfaces are left out.", "known_error": "It usually reads low, and it failed its check on films. For about 55 bulk oxide glasses at room temperature, it gave a median 0.8 of the measured value, and 0.65 to 1.1 for eight in ten. About a quarter of those were measured as diffusivities, which we multiplied by our own heat capacities. For 19 oxide and nitride films the median was 0.8 too, but that range was 0.5 to 1.6, and it predicted the changes between one laboratory's films no better than assuming none. In–Zn and In–Ga–Zn oxides read 0.45 to 0.75, and no oxide of Hf or Zr could be checked. Other temperatures are nearly unchecked, and the cold values can be much lower still, as Si₃N₄'s was at 100 K.", "at_300_k_w_per_m_k": 0.788, "along_x_y_and_z_at_300_k_w_per_m_k": [0.776, 0.806, 0.783], "by_temperature_w_per_m_k": {"100 K": 0.431, "150 K": 0.573, "200 K": 0.671, "250 K": 0.74, "300 K": 0.788, "400 K": 0.849, "500 K": 0.882, "600 K": 0.902}}, "dielectric_response": {"method": "Perturbation theory in r²SCAN+rVV10 by our DFT code, on a shifted 2×2×2 mesh, with the ions' part from the harmonic modes at Γ. One soft mode can dominate that part in a cell.", "known_error": "These weren't themselves checked against measurements. In 356 oxide cells both constants were a median 2% above those of a method in VASP, whose static constant erred by about 25% against measured oxides. That one was 1.6 to 1.8 times too high for five of nine films with much La or Zr, and only 0.4 to 0.6 of the four highest measured constants, those of Nb₂O₅, SrTa₂O₆, LaLuO₃ and a bismuth borate.", "electronic_dielectric_constant": 4.34, "static_dielectric_constant": 14.7, "mean_born_charges_e": {"Ga": 2.97, "In": 3.44, "O": -2.09, "Sn": 4.1}}, "notes_on_the_results": {"remarks": ["1 of the 6 melts showed Bragg peaks at first, and ended amorphous only when cooled again, faster."]}, "run_times": ["r²SCAN+rVV10 relaxation, perturbation theory with a field and Allen–Feldman sums in our DFT code (100 atoms): 955 s on 16 vCPUs (AMD EPYC)."]}